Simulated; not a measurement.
{"formula": "Hf6InN", "space_group": "R-3", "property": "electric field gradients and quadrupole couplings", "method": {"name": "r²SCAN", "program": "dft", "known_error": "In our tests on 74 crystals, 83 quadrupole couplings of various elements lay typically 10% from the measured ones, and within 25% four times in five, though small ones can be far off."}, "notes": ["The gradients are for atoms at rest. Vzz is the tensor's principal value of largest size. A coupling is the size of eQVzz/h, for the isotope's tabulated quadrupole moment Q (Stone, IAEA, INDC(NDS)-0833, 2021).", "Spin–orbit coupling is left out, which can move the gradients at and beside Hf and In. In our tests it moved some heavy elements' by next to nothing, and Bi's in Bi₂Se₃ by over half."], "caution": "Some of these results are doubtful; see the notes after them.", "values": {"sites": {"Hf": {"Vzz_1e21_V_per_m2": 15.6, "asymmetry": 0.87, "isotope": "177Hf", "quadrupole_coupling_size_MHz": 1273, "highest_NQR_line_MHz": 251}, "In": {"Vzz_1e21_V_per_m2": 3.92, "asymmetry": 0.0, "Vzz_axis": "along c", "isotope": "115In", "quadrupole_coupling_size_MHz": 73.1, "highest_NQR_line_MHz": 12.2}, "N": {"Vzz_1e21_V_per_m2": 0.75, "asymmetry": 0.0, "isotope": "14N", "quadrupole_coupling_size_MHz": 0.369, "highest_NQR_line_MHz": 0.277}}}, "structure": {"cell": {"a": 8.468, "c": 7.592}, "sites": [["Hf", "18f", 0.0723, 0.2483, 0.6601], ["In", "3a", 0, 0, 0], ["N", "3b", 0, 0, 0.5]], "relaxed_in": "r²SCAN", "starting_structure": "a calculated one from the Alexandria database"}, "ground_state": {"method": "r²SCAN", "program": "dft", "energy_above_hull_meV_per_atom": 67, "magnetic_order": "none"}, "notes_on_the_results": {"notes": ["By Löwdin's projections, In's p orbital along the axis of Vzz holds 0.91 electrons, and the two across it 0.93 each on average. These counts move charge from anions to cations, so they compare only between sites with like neighbours, and to about 0.03 electron. In our tests an imbalance of under 0.2 electron followed the gradient poorly.", "At Hf and N, a coarser mesh of k-points may change the gradient by up to a quarter, or by 0.04 × 10²¹ V/m² where it is small.", "Where the asymmetry is near 1, Vzz's sign and axis say little."]}, "run_times": {"this_property": ["r²SCAN single point with electric field gradients, 2 runs (8 atoms): 18 s (1,280 k-points) and 30 s (2,600 k-points) on 16 vCPUs (AMD EPYC).", "r²SCAN single point (8 atoms, 686 k-points): 46 s on 4 vCPUs (AMD EPYC).", "Together these used 16 vCPU-minutes."]}}